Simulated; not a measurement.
{"formula": "Ba4AsSe3", "space_group": "Pm-3m", "property": "relaxed structure and formation energy", "method": {"name": "r²SCAN+rVV10", "program": "dft"}, "notes": ["A learned potential took the relaxation's first steps, and DFT finished it. No distortion of lower symmetry was looked for, except any that an order of spins or orbitals brings, so the crystal may be unstable against one.", "The hull is built from a list of measured and predicted phases of these elements, in the same method. Most of those were relaxed by a learned potential and then loosely by DFT, which in a few left the potential's cell as it was.", "The states at the Fermi level are averaged over about 0.1 eV.", "A label such as Ba1 counts that element's sites, in the structure's order.", "The formation energy is relative to bcc Ba, grey As and trigonal Se.", "Our list of phases has no other structure of this formula, so none was compared.", "r²SCAN+rVV10 can give a metal moments that are too large, or that the real one lacks, and can choose the wrong order."], "values": {"formation_energy_eV_per_atom": -2.022, "energy_above_hull_meV_per_atom": 100, "cohesive_energy_eV_per_atom": 4.53, "band_gap_eV": 0.0, "states_at_fermi_level_per_eV_per_atom": 0.29, "unenhanced_sommerfeld_coefficient_mJ_per_K2_per_mol_of_atoms": 0.68, "density_g_per_cm3": 4.93, "volume_Å3_per_atom": 36.29, "magnetic_order": "ferromagnetic", "kind_of_order_is_decided_in_this_method": true, "net_moment_μB_per_formula_unit": 1.0, "dimensions_of_bonding": 3, "is_polar": false, "nearest_neighbours_Å": {"Ba–As": 3.31, "Ba–Se": 3.31}, "neighbours": {"Ba1": "6 Se at 3.31 Å [BaSe₆ octahedron]", "Ba2": "2 As at 3.31 Å and 4 Se at 3.31 Å [BaAs₂Se₄ octahedron]", "As": "6 Ba at 3.31 Å", "Se": "6 Ba at 3.31 Å"}, "lowest_mixture_of_other_formulas": [{"formula": "BaSe", "space_group": "Fm-3m", "share_of_atoms": 0.75, "formation_energy_eV_per_atom": -2.395, "structure_is_from": "the Materials Project"}, {"formula": "Ba5As4", "space_group": "Cmce", "share_of_atoms": 0.141, "formation_energy_eV_per_atom": -1.375, "structure_is_by_analogy": true}, {"formula": "Ba3As4", "space_group": "Fdd2", "share_of_atoms": 0.109, "formation_energy_eV_per_atom": -1.213, "structure_is_by_analogy": true}], "energy_above_that_mixture_meV_per_atom": 100}, "structure": {"cell": {"a": 6.622}, "sites": [["Ba", "1a", 0, 0, 0], ["Ba", "3c", 0, 0.5, 0.5], ["As", "1b", 0.5, 0.5, 0.5], ["Se", "3d", 0.5, 0, 0]], "relaxed_in": "r²SCAN+rVV10", "before_relaxation": {"source": "a calculated one from the Alexandria database", "space_group": "Pm-3m", "cell": {"a": 6.69}, "sites": [["Ba", "1a", 0, 0, 0], ["Ba", "3c", 0, 0.5, 0.5], ["As", "1b", 0.5, 0.5, 0.5], ["Se", "3d", 0.5, 0, 0]]}}, "notes_on_the_results": {"notes": ["Through its 6 Se, Ba1 shares edges with 12 Ba, and corners with 6 Ba (Ba–Se–Ba 180°). Through its 2 As and 4 Se, Ba2 shares edges with 12 Ba, and corners with 6 Ba (Ba–As/Se–Ba 180°).", "Its electrons could fill whole bands, but these overlap the next by at least 1.29 eV."], "on_the_method": {"known_error": "On compounds with a large volume per atom in our tests, it missed measured formation enthalpies by 0.06 eV per atom and volumes by 1.7% on average. Its competing phases and elements may have used any of our builds. Put on one zero, their energies agreed within 0.13 meV per atom in nine of ten, but about one magnetic run in fifty ended in another state."}}, "run_times": {"relaxation_and_ground_state": ["The learned potential PET-MAD, first guess at the structure, which DFT may not use (8 atoms): 15 s on 4 vCPUs (AMD EPYC).", "r²SCAN+rVV10 single point, 5 runs: from 7 s (8 atoms, 108 k-points, light settings) to 40 s (16 atoms, 4×4×4 k-mesh, spin-polarised, light settings) on 4 vCPUs (Intel Xeon), summing to 85 s.", "r²SCAN+rVV10 single point, 3 runs (spin-polarised, light settings): from 8 s (16 atoms, 54 k-points) to 26 s (32 atoms, 32 k-points) on 16 vCPUs (Intel Xeon), summing to 48 s.", "r²SCAN+rVV10 relaxation, 6 runs (spin-polarised): from 17 s (8 atoms, 500 k-points, 3 steps) to 88 s (32 atoms, 128 k-points, 3 steps) on 16 vCPUs (Intel Xeon), summing to 3.8 min.", "r²SCAN+rVV10 single point with band energies, 2 runs (8 atoms, 8×8×8 k-mesh, spin-polarised): 11 s (bands at 2 k-points) and 16 s (bands at 48 k-points) on 16 vCPUs (Intel Xeon).", "Together these used 87 vCPU-minutes."]}}